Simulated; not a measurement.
{"formula": "YFe4Al8", "space_group": "I4/mmm", "property": "surface energy and work function", "of": {"face": "(1 0 0)", "terminations": ["Al, with Al at 0.56 Å and 4 Fe at 0.80 Å beneath it as cut", "YAl4, with Al at 1.38 Å beneath it as cut"]}, "method": {"name": "r²SCAN on a slab", "program": "dft", "known_error": "In our r²SCAN tests on four faces of Fe and Ni, work functions were 0.25 to 1.0 eV too low, and Fe's mean surface energy matched measurement; other magnets' are untested."}, "notes": ["The slab was started in the crystal's magnetic order, and no other was tried at the face.", "The surface stress is rough: in our test on one face of a metal, it went from 0.8 to 1.9 N/m with the mesh and the thickness.", "The moments are sizes, for each element's outermost atoms, however deep those lie. Each is within a sphere whose radius is about 0.4 of its atom's shortest bond, so a change in that bond at the face changes the value by that alone.", "The cut breaks 25.3 Al–Al (2.74 to 3.17 Å), 18.4 Fe–Al (2.52 to 2.64 Å), 9.2 Y–Fe (3.33 Å) and 6.9 Y–Al (2.98 to 3.16 Å) bonds per nm², for the two new faces together.", "The slab's two sides differ, so its energy and stress are their means, and any pair of numbers is in the order of the terminations.", "The slab is bare and stoichiometric. A learned potential (PET-OMat) chose its cut and starting positions, from which r²SCAN relaxed it, with its middle held. A reconstruction may have been missed, and no other thickness was tried.", "The remaining notes are on the crystal's structure and ground state.", "r²SCAN can give a metal moments that are too large, or that the real one lacks, and can choose the wrong order."], "structure": {"cell": {"a": 8.718, "c": 4.997}, "sites": [["Y", "2a", 0, 0, 0], ["Fe", "8f", 0.25, 0.25, 0.25], ["Al", "8i", 0.3416, 0, 0], ["Al", "8j", 0.2776, 0.5, 0]], "relaxed_in": "r²SCAN", "starting_structure": "a calculated one from the Materials Project", "slab": {"atoms": 39, "thickness_A": 13.1, "surface_cell": {"a": 5.0, "b": 8.72, "gamma": 90.0}}}, "values": {"mean_surface_energy_J_per_m2": 1.64, "work_function_eV": [4.36, 4.2], "mean_tensile_surface_stress_averaged_over_directions_N_per_m": 1.3, "outer_atoms_move_out_from_slab_middle_A": [{"Al": 0.02}, {"Y": 0.04, "Al": {"least": -0.06, "greatest": 0.04}}], "moment_within_spheres_of_topmost_atoms_μB": [{"Fe": 2.35}, {"Fe": 2.06}], "their_moment_within_spheres_in_the_crystal_μB": [{"Fe": 2.01}, {"Fe": 2.01}]}, "ground_state": {"method": "r²SCAN", "program": "dft", "energy_above_hull_meV_per_atom": 0, "magnetic_order": "ferromagnetic"}, "run_times": {"this_property": ["The learned potential PET-OMat, first guess at the structure, which DFT may not use (13 atoms): 8 s on 4 vCPUs (Intel Xeon).", "The learned potential PET-OMat, screening and relaxations of candidate slabs, 3 runs (at most 96 atoms): from 53 s (1 face) to 3.0 min (12 faces) on 16 vCPUs, summing to 4.8 min.", "r²SCAN relaxation in a fixed cell, 6 runs (spin-polarised, cell with vacuum): from 39 s (26 atoms, 64 k-points, 4 steps) to 3.6 min (26 atoms, 64 k-points, 5 steps) on 16 vCPUs, summing to 12 min.", "r²SCAN single point, 10 runs (spin-polarised): from 16 s (13 atoms, 11×11×11 k-mesh) to 3.1 min (26 atoms, 121 k-points, cell with vacuum) on 16 vCPUs, summing to 16 min.", "Together these used 8.8 vCPU-hours.", "These runs were for 6 cuts of its faces together."]}}